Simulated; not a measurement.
{"formula": "Fe6Co", "space_group": "R-3", "property": "magnetic moments under pressure", "method": {"name": "r²SCAN, from cells of slightly less and more volume with the shape and atoms relaxed, at 0 K", "program": "dft", "known_error": "In our tests of r²SCAN on three strongly magnetic metals, the net moment's fall with pressure was within 12% of the measured one in two of them, but three times too small in YFe₂, and in 29 crystals whose d ln m/d ln V was 1 or more, another meta-GGA found no magnetic order in half, and typically differed by a factor of two in the rest."}, "notes": ["The remaining notes are on the crystal's structure and ground state.", "r²SCAN puts the magnetic metals Cr, Fe and Co too low in energy beside many of their compounds, so one that has been made can seem unstable, most of all where that element is among its competing phases.", "r²SCAN can give a metal moments that are too large, or that the real one lacks, and can choose the wrong order."], "caution": "The crystal's structure or ground state is in some doubt; see the notes after the results.", "values": {"log_moment_slope_with_log_volume": 0.55, "hydrostatic_bulk_modulus_GPa": 180}, "structure": {"cell": {"a": 10.631, "c": 2.483}, "sites": [["Fe", "18f", 0.0476, 0.2372, 0.6741], ["Co", "3a", 0, 0, 0]], "relaxed_in": "r²SCAN", "starting_structure": "a calculated one from the Alexandria database"}, "ground_state": {"method": "r²SCAN", "program": "dft", "energy_above_hull_meV_per_atom": 19, "magnetic_order": "ferromagnetic"}, "notes_on_the_results": {"notes": ["With 2% less and more volume (steps of 0.02 in ln V), and the shape and atoms relaxed, in the same magnetic order, the pressure changes by +3.73 and −3.48 GPa, which is a bulk modulus of 180 GPa. Each 1% of volume changes a by 0.32% and c by 0.35%.", "The integral of the spin density's size, which is 2.84 μB per atom, changes by −1.16% when squeezed and by +1.06% when stretched, so d ln m/d ln V is 0.55. The net moment changes by −0.178 and +0.153 μB per formula unit.", "The remaining notes are on the crystal's structure and ground state.", "Another structure of this formula, one from Alexandria in space group R-3m, lies 11 meV per atom below the crystal."]}, "run_times": {"this_property": ["r²SCAN relaxation in a fixed cell, 7 runs (7 atoms, 1,280 k-points, spin-polarised): from 11 s (2 steps) to 55 s (3 steps) on 16 vCPUs, summing to 3.2 min."]}}